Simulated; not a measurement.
{"formula": "Nb3V4W2", "space_group": "P-3m1", "property": "relaxed structure and formation energy", "method": {"name": "r²SCAN", "program": "dft", "known_error": "On magnetic metals in our tests, it missed measured formation enthalpies by 0.08 eV per atom and volumes by 2% on average. Its competing phases and elements may have used any of our builds. Put on one zero, their energies agreed within 0.13 meV per atom in nine of ten, but about one magnetic run in fifty ended in another state."}, "notes": ["A learned potential took the relaxation's first steps, and DFT finished it. No distortion of lower symmetry was looked for, except any that an order of spins or orbitals brings, so the crystal may be unstable against one.", "The values with spin–orbit coupling rest on a further run, with no atom moved and the spins started along c. All the others leave it out.", "The hull is built from a list of measured and predicted phases of these elements, in the same method. Most of those were relaxed by a learned potential and then loosely by DFT, which in a few left the potential's cell as it was.", "In our tests the cohesive energies of 22 transition metals missed by 0.4 eV per atom on average, and a compound carries its elements' errors in proportion.", "The states at the Fermi level are averaged over about 0.1 eV.", "A label such as Nb1 counts that element's sites, in the structure's order.", "The formation energy is relative to bcc Nb, bcc V and bcc W.", "Our list of phases has no other structure of this formula, so none was compared."], "caution": "Some of these results are doubtful; see the notes after them.", "values": {"formation_energy_eV_per_atom": 0.01, "energy_above_hull_meV_per_atom": 96, "cohesive_energy_eV_per_atom": 5.98, "band_gap_eV": 0.0, "states_at_fermi_level_per_eV_per_atom": 1.19, "unenhanced_sommerfeld_coefficient_mJ_per_K2_per_mol_of_atoms": 2.81, "density_g_per_cm3": 10.21, "volume_Å3_per_atom": 15.36, "magnetic_order": "antiferromagnetic", "kind_of_order_is_decided_in_this_method": false, "net_moment_μB_per_formula_unit": 0.0, "formation_energy_with_spin_orbit_eV_per_atom": 0.015, "band_gap_with_spin_orbit_eV": 0.0, "states_at_fermi_level_with_spin_orbit_per_eV_per_atom": 1.22, "dimensions_of_bonding": 3, "is_polar": false, "nearest_neighbours_Å": {"V–W": 2.63, "Nb–V": 2.66}, "neighbours": {"Nb1": "8 V (2 at 2.66 and 6 at 2.71 Å) and 6 W at 3.10 Å", "Nb2": "7 V (1 at 2.68, 3 at 2.72 and 3 at 3.19 Å), 3 Nb at 2.74 Å and 4 W (1 at 2.81 and 3 at 3.14 Å)", "V1": "7 Nb (1 at 2.66, 3 at 2.72 and 3 at 3.19 Å), 3 W at 2.72 Å and 4 V (1 at 2.81 and 3 at 3.11 Å)", "V2": "4 W (1 at 2.63 and 3 at 2.70 Å), 4 Nb (1 at 2.68 and 3 at 2.71 Å) and 6 V (3 at 3.11 and 3 at 3.12 Å)", "W": "7 V (1 at 2.63, 3 at 2.70 and 3 at 2.72 Å) and 7 Nb (1 at 2.81, 3 at 3.10 and 3 at 3.14 Å)"}, "lowest_mixture_of_other_formulas": [{"formula": "Nb2V3W", "space_group": "R-3m", "share_of_atoms": 0.857, "formation_energy_eV_per_atom": -0.089, "structure_is_from": "Alexandria"}, {"formula": "NbW", "space_group": "Fd-3m", "share_of_atoms": 0.095, "formation_energy_eV_per_atom": -0.058, "structure_is_from": "OQMD"}, {"formula": "VW2", "space_group": "I4/mmm", "share_of_atoms": 0.048, "formation_energy_eV_per_atom": -0.096, "structure_is_from": "OQMD"}], "energy_above_that_mixture_meV_per_atom": 96}, "structure": {"cell": {"a": 4.433, "c": 8.122}, "sites": [["Nb", "1a", 0, 0, 0], ["Nb", "2d", "1/3", "2/3", 0.4389], ["V", "2c", 0, 0, 0.3273], ["V", "2d", "1/3", "2/3", 0.1095], ["W", "2d", "1/3", "2/3", 0.7854]], "relaxed_in": "r²SCAN", "before_relaxation": {"source": "a calculated one from the Alexandria database", "space_group": "P-3m1", "cell": {"a": 4.464, "c": 8.151}, "sites": [["Nb", "1a", 0, 0, 0], ["Nb", "2d", "1/3", "2/3", 0.439], ["V", "2c", 0, 0, 0.3279], ["V", "2d", "1/3", "2/3", 0.1089], ["W", "2d", "1/3", "2/3", 0.7849]]}}, "notes_on_the_results": {"notes": ["The magnetic order is undecided, since the lowest states are too close to rank with confidence. DFT often gives a metal weak moments that the real one lacks, so this one's may not be real."]}, "run_times": {"relaxation_and_ground_state": ["The learned potential PET-OMat, first guess at the structure, which DFT may not use (9 atoms): 10 s on 4 vCPUs (AMD EPYC).", "r²SCAN single point, 5 runs (9 atoms): from 8 s (75 k-points, spin-polarised) to 67 s (288 k-points, spin-polarised, light settings) on 4 vCPUs, summing to 2.2 min.", "r²SCAN single point, 13 runs (spin-polarised): from 9 s (18 atoms, 144 k-points, light settings) to 77 s (18 atoms, 432 k-points) on 16 vCPUs, summing to 5.8 min.", "r²SCAN relaxation, 7 runs: from 10 s (9 atoms, 726 k-points, 6 steps) to 8.1 min (18 atoms, 432 k-points, spin-polarised, 6 steps) on 16 vCPUs, summing to 11 min.", "r²SCAN single point with band energies (18 atoms, 432 k-points, bands at 234 k-points, spin-polarised): 89 s on 16 vCPUs (AMD EPYC).", "r²SCAN single point with density of states (18 atoms, 72 k-points, 576-point k-mesh for the density of states, spin-polarised): 36 s on 16 vCPUs (AMD EPYC).", "r²SCAN+SOC single point with density of states (18 atoms, 72 k-points, 576-point k-mesh for the density of states): 2.1 min on 16 vCPUs (AMD EPYC).", "Together these used 5.7 vCPU-hours."]}}